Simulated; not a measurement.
{"formula": "HfNi3Pt4", "space_group": "I4/mmm", "property": "magnetocrystalline anisotropy and orbital moments", "method": {"name": "r²SCAN with spin–orbit coupling, in the projected form, by second variation, summed by tetrahedra", "program": "dft", "known_error": "On 20 ferromagnetic metals in our tests, given their measured structures and orders, it had the measured easy direction for 16 and the anisotropy constant within a factor of two for 10, but another order can reverse its sign. r²SCAN has no unique form for spins that can tilt. On 60 random magnets with small cells, in the DFT code but with smearing, older PAW data and coarser k-meshes, the spin–orbit part in its multicollinear form, which we trust less, differed from the projected form's by a median of 21%, and had the other sign for 6. In the projected form, second variation came within 10% of self-consistent runs for 56 of the 58 of those that had both."}, "notes": ["With so heavy an element, second variation can be a third off a self-consistent result.", "The anisotropy is for 0 K, and includes the dipolar energy. We haven't tested the orbital moments against measurements.", "An element's sites are numbered as they come in the structure.", "The remaining notes are on the crystal's structure and ground state.", "r²SCAN can give a metal moments that are too large, or that the real one lacks, and can choose the wrong order."], "caution": "The crystal's structure or ground state is in some doubt; see the notes after the results.", "values": {"anisotropy_constant_MJ_per_m3": -3.49, "anisotropy_energy_meV_per_magnetic_atom": -1.2, "easy_plane_at_right_angles_to": "c", "direction_is_clear_of_the_k_point_error": true, "field_that_turns_it_out_of_the_plane_T": 30, "spin_magnetisation_T": 0.29, "orbital_moments_μB": {"spins along c": {"Hf": -0.012, "Ni1": 0.015, "Ni2": 0.058, "Pt": 0.044}, "spins along a": {"Hf": -0.002, "Ni1": 0.0, "Ni2": 0.044, "Pt": 0.046}}}, "structure": {"cell": {"a": 3.9, "c": 14.869}, "sites": [["Hf", "2a", 0, 0, 0], ["Ni", "2b", 0, 0, 0.5], ["Ni", "4e", 0, 0, 0.2531], ["Pt", "8g", 0, 0.5, 0.1305]], "relaxed_in": "r²SCAN", "starting_structure": "a calculated one from the Alexandria database"}, "ground_state": {"method": "r²SCAN", "program": "dft", "energy_above_hull_meV_per_atom": 94, "magnetic_order": "ferromagnetic", "kind_of_order_is_decided_in_this_method": false}, "notes_on_the_results": {"notes": ["Spin–orbit coupling is added to the collinear state by second variation. In r²SCAN the spin moments within atomic spheres are Hf −0.04, Ni1 0.43, Ni2 0.98, Pt 0.18 μB. The magnetic atoms are taken to be those of Ni2.", "The spins lie in the plane at right angles to c. Along c they cost 1.23 meV per magnetic atom more, so K = −3.49 MJ/m³, to within about 0.12 from the k-points and how they are summed.", "In meV per magnetic atom, the energy along a less that along c is made of −1.31 from spin–orbit coupling in second variation with smearing, +0.08 from removing the smearing and −0.01 from the dipolar fields between the atoms (without a sample's shape). Half the change in each element's spin–orbit energy is Hf +0.21, Ni +0.43, Pt −1.84. That splits what two elements cause together equally between them, and would add up to the first part if second order were exact.", "Orbital moments are means over a site's atoms, projected on orthogonalised (Löwdin) atomic orbitals, in second variation, and positive where parallel to the atom's spin.", "As a magnet it has no easy axis, and so no magnetic hardness.", "The dipolar part is summed over the spin density of the run without spin–orbit coupling. It leaves out each atom's field on itself, taking an atom to be all the points that lie nearest to it.", "In its projected form, r²SCAN sees the spin density only along the direction that is being tested, so a tilt of the spins away from that direction has no exchange field.", "By the DFT code's own check, the state without spin–orbit coupling may be unstable. No lower one was sought, and it could have another anisotropy.", "The finest k-mesh has 4,096 points. The directions' energies are summed on it by tetrahedra, which have no smearing but converge more slowly with the k-mesh. The density, the spin and orbital moments and the elements' shares have a Gaussian smearing of 0.1 eV. The PAW data and the cutoff, of 627 eV, are the defaults of the DFT code.", "The remaining notes are on the crystal's structure and ground state.", "The magnetic order is undecided, since the lowest states are too close to rank with confidence."]}, "run_times": {"this_property": ["r²SCAN single point (8 atoms, 512 k-points, spin-polarised): 65 s on 4 vCPUs (Intel Xeon).", "NumPy and SciPy, dipolar sum over the spin density: 7 s on 4 vCPUs (Intel Xeon).", "r²SCAN single point with force-theorem magnetic anisotropy, continued from the converged state, 2 runs (8 atoms, 512 k-points, spin-polarised): 3.2 min and 8.6 min (4,096-point k-mesh for the non-self-consistent bands) on 4 vCPUs (Intel Xeon).", "Together these used 52 vCPU-minutes."]}}